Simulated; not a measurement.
{"formula": "Ca2ScInO5", "space_group": "Cmc2_1", "property": "refractive index and optical absorption", "method": {"name": "r²SCAN by independent particles, moved to HSE06's gap, without excitons, local fields, phonons or spin–orbit coupling", "program": "dft", "known_error": "In our tests on 54 crystals with direct gaps over 1.2 eV, it missed the refractive index measured below the gap by 3% on average, while Abbe numbers were about a quarter too high, and absorption near the edge was often only half the measured."}, "notes": ["The remaining notes are on the crystal's structure and ground state.", "The gap in r²SCAN is typically 20 to 30% too narrow, by our tests."], "structure": {"cell": {"a": 3.357, "b": 13.071, "c": 11.051}, "sites": [["Ca", "4a", 0, 0.0868, 0], ["Ca", "4a", 0, 0.1494, 0.4036], ["Sc", "4a", 0, 0.4632, 0.2192], ["In", "4a", 0, 0.2352, 0.6558], ["O", "4a", 0, 0.0686, 0.6255], ["O", "4a", 0, 0.2647, 0.0158], ["O", "4a", 0, 0.2973, 0.2769], ["O", "4a", 0, 0.3941, 0.6491], ["O", "4a", 0, 0.4888, 0.8898]], "relaxed_in": "r²SCAN", "starting_structure": "a calculated one from the Alexandria database"}, "values": {"refractive_index_at_long_wavelengths": 1.91, "electronic_permittivity": 3.63, "refractive_index_at_589_nm": 1.94, "refractive_index_at_589_nm_by_polarisation": {"along a": 1.96, "along b": 1.94, "along c": 1.93}, "birefringence_at_long_wavelengths": 0.026, "birefringence_at_589_nm": 0.028, "abbe_number": 35, "onset_of_direct_absorption_at_1_per_μm_eV": 4.67, "onset_above_band_gap_eV": 0.36, "onset_of_direct_absorption_at_10_per_μm_eV": 5.44, "direct_absorption_at_589_nm_per_μm": 0, "efficiency_of_an_ideal_solar_cell_0.5_μm_thick_by_direct_absorption_percent": 0.0}, "ground_state": {"method": "r²SCAN", "program": "dft", "energy_above_hull_meV_per_atom": 105, "magnetic_order": "none"}, "notes_on_the_results": {"notes": ["Every transition is moved up by 0.94 eV, which makes the least direct gap 4.62 eV, as in HSE06. The band gap in HSE06 is 4.31 eV, and without phonons nothing is absorbed between the two.", "The transition across r²SCAN's least direct gap, at Γ, is allowed: its Kane energy 2|p|²/m is 1.23 eV, as a mean over polarisations (0.00 along a, 0.00 along b and 3.7 along c).", "Some polarisation reaches 1 per μm at 4.62 eV, and at 5.02 eV all of them do, a spread of 0.40 eV. By axis, it is first reached at 5.02 eV along a, 4.78 eV along b and 4.62 eV along c.", "Up to 12 eV, the mean ε₂, smoothed by 0.1 eV, has peaks of 5.1 at 8.0 eV and 4.9 at 9.3 eV.", "The onsets share the error of HSE06's gap. In our tests on crystals other than halides to which it gave 4 to 6 eV, HSE06 missed 14 measured band gaps by 0.4 eV on average, nearly always too narrow, and 28 edges of absorption by as much, either way."]}, "run_times": {"this_property": ["HSE06 single point with band energies (18 atoms, 24 k-points, bands at 4 k-points): 21 s on 16 vCPUs (AMD EPYC).", "r²SCAN single point with independent-particle optics (18 atoms, 80 k-points, 40-point k-mesh for the optics, 157 bands, k·p interpolation between the k-points): 1.9 min on 4 vCPUs (AMD EPYC).", "r²SCAN single point with independent-particle optics (18 atoms, 80 k-points, 1 k-point for the optics, 61 empty bands): 37 s on 4 vCPUs (AMD EPYC).", "Together these used 16 vCPU-minutes."]}}